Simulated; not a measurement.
{"material": "amorphous Ge₂₉Se₆₅Te₆", "family": "infrared chalcogenide glasses", "design": {"base": "Se", "second": "Te", "second_percent": 6, "third": "Ge", "third_percent": 29, "fourth": null, "fourth_percent": 0}, "nominal_atomic_percent": {"Ge": 29.0, "Se": 65.0, "Te": 6.0}, "method": "One cell of this glass, which learned potentials quenched from the melt and DFT then relaxed. One cell's values scatter about the glass's. The melts were cooled under a load, which was chosen to bring six trial glasses near their measured densities. So fast a quench leaves more disorder than a real glass has, and the composition may really crystallise or unmix. VASP then calculated the cells in r²SCAN+rVV10 at one k-point, without spin. A cell counts as relaxed if no force is over 0.15 eV/Å. A learned potential proposes how the ions follow a strain or a field, and directions in which it slides are pinned. That can leave one cell's modulus a fifth too high. The moduli are Voigt's averages, an upper bound. Neighbours are counted within 0.4 Å of the sum of their covalent radii but not across four-membered rings, and their means are over the atoms. The mean bond length averages each kind of bond's median. The formation energy is from the elements' crystals and molecules, whose runs had their own cutoff and k-meshes, with no correction. The electrons' responses are plain r²SCAN's. The spectrum is of independent electrons on a finer mesh, with the empty bands raised by HSE06's shift. Tauc's line is fitted where α is 100,000 to 400,000 per cm. The index is at 1550 nm, from that spectrum alone. The index leaves out the defects' absorption, below the Tauc gap or under 0.25 eV in r²SCAN. A nearly gapless cell's index can be a fifth from the others'.", "check_against_measurements": {"summary": "Against measurements on chalcogenide films and glasses, this method's mean error, and its root-mean-square error in a change, were: density 3% low and 4% (32 cases, and 1 with no value); Young's modulus 14% low and 20% (32 cases); index 7% high and 11% (18 cases); dielectric constant κ 4% high and 24% (8 cases, and 2 with no value); Tauc gap 22% low and 29% (27 cases). Over amorphous materials of all sorts, they were 1% high and 2% for 50 bond lengths, and 1% high and 13% for 53 coordination numbers. Between like materials the Tauc gap did no better than predicting no change. There were too few cases to judge dielectric constant κ. No formation energy or thermal conductivity was compared.", "properties": {"density": {"bar": "met", "least_change_taken_as_resolved": "10%"}, "Young's modulus": {"bar": "missed, with an error in a change of 20%, against a bar of 13% and 44% for predicting no change", "least_change_taken_as_resolved": "22%"}, "refractive index": {"bar": "missed, with an error in a change of 11%, against a bar of 3.5% and 22% for predicting no change", "least_change_taken_as_resolved": "13%"}, "mean bond length": {"bar": "missed, with an error in a change of 2.7% among films, against a bar of 2% and 22% for predicting no change", "least_change_taken_as_resolved": "4%"}, "mean coordination number": {"bar": "missed, with an error in a change of 13% (15% among films), against a bar of 10% and 69% for predicting no change", "least_change_taken_as_resolved": "17%"}}, "failed": {"Tauc gap, between like materials": "an error in a change of 29%, against a bar of 9% and 24% for predicting no change"}}, "atoms_in_the_cell": {"Ge": 29, "Se": 65, "Te": 6}, "density_g_per_cm3": 4.158, "youngs_modulus_gpa": 16.415, "mean_coordination": 2.6, "mean_bond_length_angstrom": 2.398, "formation_energy_ev_per_atom": -0.17, "bulk_modulus_gpa": 12.354, "shear_modulus_gpa": 6.419, "failures": [], "structure_from_the_learned_potential": {"cubic_cell_side_angstrom": 14.711, "positions_angstrom": {"Ge": [[7.794, 6.63, 8.152], [10.827, 4.723, 13.218], [14.011, 5.297, 14.466], [3.687, 1.253, 3.069], [1.568, 8.025, 6.185], [3.812, 9.872, 1.107], [4.662, 3.61, 4.769], [6.76, 11.939, 1.406], [8.707, 14.36, 7.29], [11.411, 9.452, 4.014], [3.558, 13.385, 1.465], [4.586, 7.219, 6.022], [8.605, 12.176, 4.529], [2.873, 0.985, 11.231], [13.721, 12.322, 4.547], [6.937, 8.998, 14.248], [12.212, 13.034, 14.073], [10.667, 3.502, 1.693], [2.166, 6.787, 14.535], [11.043, 4.615, 7.164], [5.07, 13.074, 10.527], [7.555, 6.026, 11.776], [0.228, 11.347, 7.173], [8.065, 13.647, 10.811], [8.293, 5.881, 0.571], [12.399, 0.456, 2.185], [2.752, 4.26, 12.554], [10.923, 6.881, 10.073], [12.833, 6.876, 4.818]], "Se": [[6.296, 0.358, 10.122], [12.287, 8.125, 11.516], [9.255, 0.045, 12.531], [8.685, 1.957, 7.862], [9.269, 8.251, 9.118], [5.425, 13.269, 0.014], [9.698, 4.926, 11.061], [0.648, 1.687, 11.825], [0.962, 12.776, 8.886], [0.393, 11.057, 12.149], [5.459, 10.428, 2.742], [0.44, 7.127, 4.298], [2.467, 2.735, 4.459], [12.983, 4.408, 1.737], [12.898, 10.896, 2.867], [3.215, 13.507, 11.996], [2.883, 6.425, 7.452], [9.528, 12.987, 9.049], [3.443, 9.174, 5.257], [8.352, 10.839, 0.03], [6.981, 4.693, 13.619], [10.151, 13.726, 5.491], [5.484, 3.257, 6.985], [12.7, 12.051, 6.674], [6.479, 8.249, 7.039], [2.643, 0.806, 0.983], [14.071, 14.515, 3.745], [3.606, 6.474, 12.625], [4.719, 9.61, 13.648], [10.833, 1.844, 3.334], [6.475, 13.961, 6.561], [10.117, 2.728, 14.235], [12.457, 4.551, 5.276], [4.31, 11.803, 8.639], [12.456, 5.908, 8.598], [11.371, 13.854, 11.96], [6.423, 5.431, 9.77], [11.974, 10.65, 14.133], [5.764, 2.425, 3.041], [14.654, 7.584, 14.217], [10.861, 13.687, 1.171], [0.374, 9.07, 7.916], [4.348, 2.553, 12.352], [11.693, 7.44, 2.805], [2.091, 11.518, 1.086], [12.013, 8.633, 6.165], [13.041, 4.575, 12.422], [5.141, 5.865, 4.16], [8.902, 5.392, 6.452], [1.609, 4.355, 0.098], [1.08, 3.822, 10.915], [8.8, 4.685, 2.536], [1.255, 11.732, 5.093], [3.058, 7.7, 1.808], [9.105, 9.965, 3.844], [7.014, 7.61, 1.461], [6.917, 11.702, 6.119], [3.998, 13.719, 3.767], [7.81, 13.53, 2.77], [10.979, 2.433, 8.158], [3.008, 0.854, 8.881], [6.772, 11.829, 11.604], [14.441, 13.821, 14.28], [7.774, 8.357, 12.09], [10.333, 6.706, 14.36]], "Te": [[4.164, 9.642, 9.914], [13.628, 11.921, 10.226], [1.708, 9.115, 11.309], [3.281, 3.324, 8.262], [13.771, 1.521, 0.271], [11.128, 10.454, 11.739]]}}, "structure_relaxed_by_dft": {"cubic_cell_side_angstrom": 14.731, "positions_angstrom": {"Ge": [[7.789, 6.605, 8.355], [10.879, 4.781, 13.355], [13.732, 6.099, 0.006], [3.706, 1.035, 3.422], [1.543, 7.738, 6.328], [3.814, 9.886, 1.124], [4.726, 3.411, 5.092], [6.802, 11.746, 1.631], [8.744, 14.211, 7.322], [11.149, 9.154, 4.086], [3.579, 13.302, 1.646], [4.597, 7.076, 6.186], [8.534, 11.825, 4.781], [2.857, 1.215, 11.581], [13.341, 11.94, 4.126], [6.953, 8.868, 14.409], [12.42, 13.495, 13.331], [10.656, 3.299, 1.803], [2.04, 7.227, 14.343], [10.95, 4.496, 7.307], [5.28, 13.378, 11.108], [7.58, 6.036, 11.911], [0.258, 11.002, 6.498], [8.283, 13.836, 10.781], [8.276, 5.764, 0.699], [12.3, 0.265, 1.903], [2.464, 4.627, 12.496], [10.952, 6.821, 10.199], [12.786, 6.587, 4.901]], "Se": [[6.458, 0.52, 10.215], [12.556, 8.012, 11.5], [9.666, 0.658, 11.914], [8.7, 1.797, 7.857], [9.292, 8.237, 9.256], [5.57, 13.272, 0.332], [9.674, 4.918, 11.183], [0.56, 1.799, 12.022], [1.511, 12.846, 7.295], [1.245, 12.127, 11.254], [5.363, 10.311, 2.885], [0.439, 6.346, 4.743], [2.548, 2.447, 4.937], [12.889, 4.025, 1.917], [11.66, 11.062, 2.756], [3.624, 14.051, 12.74], [2.962, 6.383, 7.758], [9.433, 12.736, 9.034], [3.356, 8.894, 5.255], [8.428, 10.605, 0.339], [6.935, 4.68, 13.707], [10.15, 13.421, 5.577], [5.54, 3.284, 7.322], [12.765, 11.84, 6.461], [6.476, 8.171, 7.144], [2.683, 0.74, 1.295], [13.991, 14.045, 3.283], [3.443, 6.8, 12.422], [4.846, 9.725, 13.722], [10.557, 1.346, 3.132], [6.491, 13.972, 6.579], [10.085, 2.767, 14.274], [12.085, 4.302, 5.258], [4.325, 12.201, 9.26], [12.401, 5.8, 8.643], [11.894, 0.182, 11.466], [6.345, 5.492, 9.959], [11.416, 11.326, 12.973], [5.818, 2.152, 3.402], [0.106, 8.408, 13.942], [10.933, 13.694, 0.453], [0.478, 9.1, 7.921], [4.158, 2.992, 12.541], [11.785, 7.232, 2.84], [2.13, 11.554, 0.928], [12.101, 8.467, 6.167], [13.055, 4.917, 12.592], [5.046, 5.647, 4.34], [8.809, 5.298, 6.652], [1.375, 4.881, 14.703], [0.911, 3.891, 10.846], [8.775, 4.515, 2.638], [0.606, 10.617, 4.185], [3.006, 7.735, 1.702], [8.822, 9.483, 4.489], [6.893, 7.431, 1.578], [6.734, 11.664, 6.337], [3.901, 13.464, 3.997], [8.029, 13.209, 2.958], [10.906, 2.385, 8.423], [3.059, 0.864, 9.251], [7.113, 12.24, 12.116], [14.607, 14.133, 13.96], [7.89, 8.351, 12.266], [10.275, 6.717, 14.548]], "Te": [[4.306, 9.8, 9.893], [14.594, 12.857, 9.24], [1.841, 9.688, 11.365], [3.283, 3.319, 8.537], [13.772, 1.8, 0.425], [12.005, 10.374, 10.684]]}}, "run_times": ["melt and quench on a learned NEP in LAMMPS, and an anneal on PET-MAD-S 1.6, 6 runs (100 atoms): 1,108 to 1,521 s each on 4 vCPUs (AMD EPYC).", "r²SCAN+rVV10 relaxation in VASP, 6 runs (100 atoms): 344 to 3,184 s each on 16 vCPUs (AMD EPYC, Intel Xeon).", "r²SCAN response to a field in VASP, 4 runs (100 atoms): 2,121 to 2,799 s each on 16 vCPUs (AMD EPYC, Intel Xeon).", "r²SCAN+rVV10 force constants in VASP, 4 runs (100 atoms): 357 to 1,130 s each on 16 vCPUs (AMD EPYC, Intel Xeon).", "r²SCAN+rVV10 elastic constants in VASP, 6 runs (100 atoms): 970 to 1,859 s each on 16 vCPUs (AMD EPYC).", "HSE06 levels in VASP, 4 runs (100 atoms): 129 to 296 s each on 16 vCPUs (AMD EPYC, Intel Xeon).", "r²SCAN optical spectrum in VASP, 4 runs (100 atoms): 439 to 660 s each on 16 vCPUs (AMD EPYC)."]}